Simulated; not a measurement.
{"material": "amorphous SiO₂/largely crystalline HfO₂ with an oxide layer of Ba, at 10.9×10¹⁴ cations/cm²", "family": "thinner and thicker dipole layers between amorphous silica and largely crystalline hafnia", "design": {"dopant": "Ba", "codopant": null, "share": 50, "cations": 12}, "added_cations_1e14_per_cm2": {"Ba": 10.88}, "method": "Learned potentials made this structure. NEP89 quenched the two films, and PET-MAD relaxed them, and then, with every mass set to 25 u, melted the middle of the stack at 5000 K, held it at 3200 K for 4.5 ps, cooled it to 1400 K in 9 ps and then to 100 K, and relaxed it. r²SCAN at 500 eV (PAW, Γ point, dipole correction) then relaxed it for up to 12 steps, towards 0.12 eV/Å. Atoms tagged 0 stayed where the potentials put them, and those tagged 2 moved as one body. The undoped stacks' and crystalline oxides' values were calculated beforehand in the DFT code, with the same PAW files. A threshold shift is the vacuum step of a blank, which is the same stack with a layer of HfO₂, less this stack's. The blank's layer has as many cations as this one. What HSE06 adds to the blank is taken from a blank with eight. No cell was tested for whether bonds still join the silica to the hafnia.", "check_against_measurements": "At this dose the method failed its check. With La, Al and Y, mean shifts from the blank were 0.37 V off, where predicting no shift gives 0.29, though the three came out in the measured order. From the stack with no layer, which wasn't the check's zero, they were 0.20 V off. The measured values were interpolated or scaled from other doses, and the other elements and quantities are unchecked at this one. No measured shift was compared for Ba.", "limits": "There is no silicon channel, gate metal or fixed charge, and the layer was put at the interface by hand. The potentials have no explicit long-range electrostatics. PET-MAD's energies favour large dipoles more than r²SCAN's do, so it probably exaggerates differences between layers. The slab's free faces can set its gap. The melt's height is fixed by an assumed volume for each oxide, which the added thickness mostly repeats.", "note": "This is one small glass. Its step scatters from glass to glass by 0.6 to 1.2 V, depending on the layer, so only the mean of many is a prediction. A state's shares are as the DFT code divides it among the atoms, and another division would give other shares.", "zero_of_the_shifts": "The blank only adds HfO₂ to HfO₂, which should shift nothing, yet its vacuum step lies 0.41 ± 0.05 V from that of the stack with no layer, for an unknown cause. So the zero of these shifts is unsure by about that much, and those from the blank were mostly more negative than the measured ones.", "threshold_shift_of_all_cells_V": {"mean": -1.905, "standard_error": 0.092, "cells": 128, "mean_from_the_stack_with_no_layer": -1.495}, "r2SCAN": {"vacuum_step_hafnia_less_silica_eV": -0.547, "slab_gap_eV": 3.989, "highest_filled_state_shares": {"O": 0.95, "Si": 0.01, "Hf": 0.0, "Ba": 0.03}, "lowest_empty_state_shares": {"O": 0.6, "Si": 0.19, "Hf": 0.01, "Ba": 0.2}, "threshold_shift_V": -0.521, "largest_force_left_eV_per_angstrom": 0.294, "dopants": {"Ba": {"effective_coordination_number": 5.74, "oxygen_bond_angstrom": 2.731, "share_of_its_oxygens_on_Si": 0.68, "share_of_its_oxygens_on_Hf": 0.35}}, "Si_O_Si_bridges": 38, "oxygens_on_one_Si": 19, "O_O_bonds": 0}, "structure_from_the_learned_potentials": {"cell_angstrom": [10.5, 10.5, 31.0], "elements": "O O Si O Si O Si O O O O Si O Si O O Si O O O O O O Si O O O O Si O O O Si Si Si O O Si O O Si O Si O O Si Si O O Si O Si Si O Si Si O O O O O O O O O O O Si O O Si Si Hf O O Hf O Hf Hf O O O O O O Hf O Hf O O O O O Hf Hf O Hf Hf O O Hf Hf O O Hf Hf Hf O O Hf O Hf O O O O O O Hf Hf O O O Hf O Hf O O O O O O O O O O O O Hf O O O Hf Hf O Ba Ba O Ba Ba Ba O O O Ba O O Ba O O Ba Ba O Ba O Ba O Ba", "tags": "111000110001001010101111110011110111101001001100010100001011100110110101222222112212222211212222122111211211212111222212121211211121111121121121111111111111111111111111", "positions_angstrom": [[6.863, 2.675, 10.193], [3.587, 5.784, 9.741], [4.904, 6.399, 10.526], [10.055, 2.446, 8.863], [4.059, 4.326, 5.913], [10.076, 6.903, 7.705], [4.624, 0.131, 14.46], [8.65, 8.5, 14.894], [9.13, 8.247, 5.826], [6.52, 6.773, 7.668], [8.006, 0.011, 5.758], [4.628, 10.196, 11.548], [5.602, 4.932, 5.847], [1.937, 6.441, 5.605], [1.103, 7.479, 9.648], [5.473, 0.71, 6.496], [10.03, 4.453, 14.44], [7.048, 4.171, 7.9], [4.591, 6.512, 12.07], [9.766, 10.467, 7.611], [9.157, 0.473, 10.087], [5.449, 7.703, 9.68], [3.322, 9.304, 11.708], [3.465, 1.635, 9.35], [4.072, 3.183, 9.466], [6.121, 9.537, 11.459], [3.003, 5.303, 5.067], [2.064, 6.485, 7.23], [9.425, 9.211, 13.69], [9.662, 0.349, 14.061], [1.589, 4.12, 9.165], [8.888, 4.626, 13.305], [3.913, 1.186, 6.34], [7.466, 8.582, 11.443], [6.475, 3.914, 9.399], [5.48, 1.22, 15.392], [9.576, 5.029, 15.866], [9.46, 9.825, 6.121], [6.062, 5.236, 10.156], [7.665, 1.368, 7.953], [1.809, 9.397, 5.863], [7.954, 8.217, 9.852], [6.841, 5.403, 6.845], [6.835, 9.361, 7.872], [1.966, 1.242, 17.191], [0.774, 2.87, 9.859], [6.793, 7.977, 8.727], [0.389, 10.054, 5.337], [3.007, 0.001, 5.63], [6.248, 2.68, 15.128], [3.948, 2.685, 5.621], [3.145, 4.492, 8.933], [1.074, 7.456, 8.066], [0.328, 6.162, 5.3], [9.141, 1.09, 8.627], [9.542, 6.713, 6.178], [5.429, 3.587, 14.122], [3.537, 4.511, 7.394], [4.402, 0.657, 10.197], [10.281, 2.754, 14.73], [0.307, 3.24, 11.328], [3.166, 1.264, 7.785], [1.465, 8.93, 7.425], [0.282, 8.509, 13.131], [4.677, 0.7, 12.897], [2.218, 7.992, 5.101], [8.557, 9.496, 12.27], [9.201, 1.534, 15.104], [8.254, 5.712, 6.065], [1.954, 1.674, 10.011], [6.946, 0.243, 7.002], [2.7, 10.408, 16.597], [9.858, 8.802, 25.496], [2.854, 2.305, 23.927], [8.103, 4.709, 25.922], [8.107, 0.895, 24.407], [9.852, 2.307, 23.924], [4.605, 0.895, 24.41], [6.478, 5.034, 17.872], [8.025, 1.084, 22.246], [2.855, 7.553, 23.91], [1.106, 9.947, 25.928], [0.997, 8.885, 21.6], [8.109, 9.951, 25.928], [9.856, 5.026, 24.108], [6.357, 8.804, 25.5], [6.355, 10.28, 24.118], [1.108, 6.141, 24.39], [8.338, 4.978, 18.587], [8.081, 3.615, 22.0], [4.603, 9.95, 25.933], [6.384, 3.865, 20.127], [9.861, 7.553, 23.908], [2.857, 3.558, 25.508], [6.356, 3.562, 25.503], [8.104, 2.265, 25.879], [2.963, 2.359, 21.771], [9.854, 3.559, 25.506], [9.858, 10.28, 24.112], [10.175, 3.953, 20.593], [7.941, 10.313, 20.276], [6.36, 7.739, 21.736], [4.608, 2.263, 25.884], [8.755, 9.379, 18.791], [6.384, 2.473, 21.721], [1.106, 0.894, 24.406], [1.154, 5.373, 20.25], [1.095, 1.571, 22.174], [1.106, 7.505, 25.866], [2.81, 7.872, 21.75], [1.106, 4.703, 25.924], [9.91, 7.743, 21.862], [2.616, 3.928, 20.556], [6.185, 9.066, 20.112], [6.356, 5.026, 24.102], [8.109, 7.511, 25.861], [6.351, 2.306, 23.923], [2.858, 5.023, 24.11], [4.607, 5.077, 20.626], [8.107, 6.144, 24.388], [4.668, 3.59, 22.009], [4.608, 4.708, 25.924], [4.611, 8.904, 22.152], [2.856, 8.802, 25.498], [3.223, 1.239, 20.149], [9.709, 2.318, 21.751], [1.102, 2.26, 25.88], [4.677, 6.386, 22.238], [3.158, 9.028, 20.053], [6.256, 1.112, 20.142], [6.358, 7.556, 23.909], [1.115, 5.528, 18.341], [9.816, 6.572, 20.255], [4.133, 10.201, 17.383], [8.084, 6.399, 22.267], [6.392, 6.33, 20.255], [4.61, 7.51, 25.861], [6.423, 6.662, 16.87], [8.182, 5.104, 20.612], [2.856, 10.278, 24.114], [1.126, 6.365, 22.239], [4.64, 1.086, 22.285], [4.607, 6.142, 24.389], [4.618, 10.27, 20.65], [9.062, 1.132, 16.615], [2.816, 7.738, 13.586], [3.675, 7.515, 17.973], [9.449, 1.259, 20.09], [0.79, 9.694, 10.729], [9.785, 7.111, 17.32], [2.378, 2.899, 13.449], [3.051, 0.308, 14.964], [7.73, 2.15, 14.593], [5.085, 9.123, 14.635], [6.993, 9.524, 16.676], [8.226, 8.895, 21.705], [1.844, 9.032, 16.748], [0.956, 10.312, 19.271], [7.545, 7.139, 12.093], [0.992, 4.942, 13.871], [10.198, 3.217, 17.748], [8.374, 2.004, 11.984], [6.383, 3.437, 16.599], [9.984, 6.026, 11.475], [2.972, 6.465, 20.307], [4.168, 2.331, 18.03], [4.579, 4.993, 18.546], [6.699, 6.04, 14.103]]}, "structure_after_r2SCAN": {"cell_angstrom": [10.5, 10.5, 31.0], "elements": "O O Si O Si O Si O O O O Si O Si O O Si O O O O O O Si O O O O Si O O O Si Si Si O O Si O O Si O Si O O Si Si O O Si O Si Si O Si Si O O O O O O O O O O O Si O O Si Si Hf O O Hf O Hf Hf O O O O O O Hf O Hf O O O O O Hf Hf O Hf Hf O O Hf Hf O O Hf Hf Hf O O Hf O Hf O O O O O O Hf Hf O O O Hf O Hf O O O O O O O O O O O O Hf O O O Hf Hf O Ba Ba O Ba Ba Ba O O O Ba O O Ba O O Ba Ba O Ba O Ba O Ba", "tags": "111000110001001010101111110011110111101001001100010100001011100110110101222222112212222211212222122111211211212111222212121211211121111121121121111111111111111111111111", "positions_angstrom": [[6.941, 2.697, 10.194], [3.595, 5.765, 9.754], [4.922, 6.399, 10.516], [10.055, 2.446, 8.863], [4.059, 4.326, 5.913], [10.076, 6.903, 7.705], [4.898, 0.08, 14.285], [8.877, 8.284, 14.8], [9.13, 8.247, 5.826], [6.52, 6.773, 7.668], [8.006, 0.011, 5.758], [4.774, 10.182, 11.446], [5.602, 4.932, 5.847], [1.937, 6.441, 5.605], [1.141, 7.45, 9.642], [5.473, 0.71, 6.496], [10.234, 4.231, 14.352], [7.048, 4.171, 7.9], [4.662, 6.507, 12.067], [9.766, 10.467, 7.611], [9.172, 0.467, 10.083], [5.443, 7.706, 9.664], [3.435, 9.346, 11.654], [3.52, 1.614, 9.335], [4.098, 3.166, 9.456], [6.262, 9.506, 11.366], [3.003, 5.303, 5.067], [2.064, 6.485, 7.23], [9.626, 8.991, 13.584], [10.073, 0.076, 13.964], [1.613, 4.076, 9.2], [9.047, 4.441, 13.277], [3.913, 1.186, 6.34], [7.589, 8.521, 11.394], [6.513, 3.922, 9.406], [5.552, 1.25, 15.274], [9.863, 4.786, 15.8], [9.46, 9.825, 6.121], [6.069, 5.245, 10.127], [7.665, 1.368, 7.953], [1.809, 9.397, 5.863], [8.002, 8.176, 9.79], [6.841, 5.403, 6.845], [6.835, 9.361, 7.872], [2.328, 0.973, 16.988], [0.797, 2.8, 9.851], [6.793, 7.977, 8.727], [0.389, 10.054, 5.337], [3.007, 0.001, 5.63], [6.641, 2.497, 15.015], [3.948, 2.685, 5.621], [3.164, 4.471, 8.941], [1.074, 7.456, 8.066], [0.328, 6.162, 5.3], [9.141, 1.09, 8.627], [9.542, 6.713, 6.178], [6.226, 3.392, 13.8], [3.537, 4.511, 7.394], [4.522, 0.636, 10.096], [10.481, 2.52, 14.602], [0.337, 3.083, 11.337], [3.166, 1.264, 7.785], [1.465, 8.93, 7.425], [0.411, 8.224, 12.946], [4.887, 0.722, 12.755], [2.218, 7.992, 5.101], [8.7, 9.401, 12.236], [9.582, 1.189, 15.068], [8.254, 5.712, 6.065], [2.013, 1.629, 10.018], [6.946, 0.243, 7.002], [3.008, 10.13, 16.377], [10.161, 8.513, 25.263], [3.157, 2.015, 23.694], [8.406, 4.42, 25.689], [8.41, 0.605, 24.174], [10.155, 2.018, 23.691], [4.908, 0.605, 24.177], [6.745, 4.888, 17.764], [8.327, 0.79, 22.009], [3.158, 7.263, 23.678], [1.409, 9.657, 25.695], [1.278, 8.616, 21.36], [8.412, 9.662, 25.695], [10.159, 4.736, 23.875], [6.66, 8.514, 25.267], [6.658, 9.99, 23.885], [1.411, 5.851, 24.157], [8.633, 4.744, 18.387], [8.384, 3.316, 21.782], [4.906, 9.661, 25.7], [6.68, 3.588, 19.931], [10.164, 7.264, 23.675], [3.16, 3.269, 25.276], [6.658, 3.272, 25.271], [8.407, 1.976, 25.646], [3.257, 2.05, 21.541], [10.157, 3.27, 25.273], [10.16, 9.99, 23.879], [10.482, 3.677, 20.381], [8.243, 10.035, 20.079], [6.652, 7.437, 21.492], [4.91, 1.974, 25.651], [9.103, 9.072, 18.648], [6.681, 2.178, 21.493], [1.409, 0.604, 24.173], [1.454, 5.12, 20.064], [1.393, 1.272, 21.94], [1.409, 7.215, 25.633], [3.091, 7.615, 21.531], [1.409, 4.414, 25.691], [10.195, 7.479, 21.638], [2.886, 3.648, 20.376], [6.497, 8.78, 19.886], [6.659, 4.737, 23.869], [8.412, 7.221, 25.628], [6.654, 2.016, 23.69], [3.161, 4.734, 23.877], [4.877, 4.768, 20.435], [8.41, 5.854, 24.155], [4.959, 3.277, 21.787], [4.91, 4.418, 25.691], [4.908, 8.606, 21.912], [3.159, 8.512, 25.265], [3.536, 0.959, 19.91], [10.013, 2.032, 21.527], [1.405, 1.971, 25.648], [5.018, 6.08, 22.012], [3.437, 8.743, 19.818], [6.553, 0.83, 19.889], [6.661, 7.267, 23.676], [1.48, 5.375, 18.159], [10.116, 6.286, 20.049], [4.45, 9.873, 17.126], [8.369, 6.109, 22.029], [6.685, 6.046, 19.967], [4.913, 7.22, 25.628], [6.596, 6.51, 16.744], [8.503, 4.811, 20.412], [3.159, 9.988, 23.882], [1.42, 6.1, 22.012], [4.942, 0.779, 22.048], [4.91, 5.853, 24.156], [4.912, 9.968, 20.41], [9.638, 0.798, 16.584], [2.973, 7.788, 13.584], [3.825, 7.142, 17.766], [9.738, 1.003, 19.863], [0.809, 9.653, 10.691], [10.058, 6.904, 17.187], [2.273, 2.506, 13.179], [3.301, 0.006, 14.734], [8.014, 1.606, 14.708], [5.537, 9.136, 14.389], [7.158, 9.254, 16.545], [8.512, 8.611, 21.506], [2.139, 8.756, 16.454], [1.225, 10.071, 19.005], [7.682, 7.063, 12.01], [1.172, 4.69, 13.728], [10.511, 2.996, 17.613], [8.32, 1.953, 12.06], [6.698, 3.304, 16.446], [10.196, 5.907, 11.499], [3.28, 6.183, 20.132], [4.545, 2.05, 17.831], [4.83, 4.69, 18.353], [6.886, 5.91, 14.003]]}, "run_times": ["melt and quench of 2 cells with the learned potential PET-MAD, 64 runs (168 atoms): 2,013 to 5,289 s each on 4 vCPUs (AMD EPYC, Intel Xeon).", "r²SCAN relaxation, 127 runs (168 atoms): 137 to 1,746 s each on 16 vCPUs (AMD EPYC, Intel Xeon).", "HSE06 single point, 4 runs (168 atoms): 495 to 1,125 s each on 16 vCPUs (AMD EPYC, Intel Xeon).", "r²SCAN relaxation (168 atoms): 643 s on 16 vCPUs (AMD EPYC)."]}